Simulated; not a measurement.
{"formula": "MnNi5Zn4", "space_group": "P4/mmm", "property": "optical response and colour of a metal", "method": {"name": "r²SCAN", "program": "dft", "known_error": "In our tests on 21 metals, its reflectance near 633 nm missed the measured one by 4 percentage points in the median, but by 19 to 28 in copper, TiN and AuAl₂, and in an earlier test by 38 in VN."}, "notes": ["The spectrum is that of independent particles, without local fields or spin–orbit coupling. The free electrons' damping isn't calculated, but taken as 0.1 eV. The transitions between bands are smeared by 0.1 eV, and their lifetimes, which would smooth peaks and dips, are left out.", "A reflectance is a flat surface's at normal incidence, and the colour is that of its mirror reflection in daylight. They and ε are means over polarisations. The film is free-standing and has that mean ε, and the sunlight is AM1.5G. The sphere is far smaller than the wavelength, and a value for a range is a mean over photon energy.", "These are the figures of the magnetic order that is given, and can change much with that order. The plasma energy and colour can be far off if the moments are false.", "The lowest plasmon is taken as the first energy at which ε₁ rises through zero with an ε₂ under 2, or under 5 if that zero is sharp. The strongest peak of energy loss can lie far higher. Over 8 eV ε₁ often grazes zero, so the plasmon can be many eV wide, and another zero could have counted. Its energy hasn't been tested against measurement.", "The remaining notes are on the crystal's structure and ground state.", "r²SCAN can give a metal moments that are too large, or that the real one lacks, and can choose the wrong order."], "caution": "The crystal's structure or ground state is in some doubt; see the notes after the results.", "structure": {"cell": {"a": 2.874, "c": 14.209}, "sites": [["Mn", "1a", 0, 0, 0], ["Ni", "1d", 0.5, 0.5, 0.5], ["Ni", "2h", 0.5, 0.5, 0.1019], ["Ni", "2h", 0.5, 0.5, 0.3022], ["Zn", "2g", 0, 0, 0.2025], ["Zn", "2g", 0, 0, 0.401]], "relaxed_in": "r²SCAN", "starting_structure": "a calculated one from the Alexandria database"}, "values": {"unscreened_plasma_energy_of_free_electrons_eV": 5.62, "least_unscreened_plasma_energy_over_polarisations_eV": 5.15, "polarisation_of_plasmon_and_onset": "across c", "lowest_plasmon_eV": 14.03, "interband_onset_eV": null, "reflectance_percent": {"450 nm": 44, "550 nm": 55, "633 nm": 60, "650 nm": 60}, "permittivity_at_633_nm": {"ε1": -6.7, "ε2": 15}, "interband_ε2": {"0.5 eV": 51, "0.75 eV": 32, "1 eV": 22, "1.25 eV": 19, "1.5 eV": 19, "2 eV": 14, "3 eV": 7.8, "5 eV": 7.6}, "plasmonic_quality_−ε1/ε2_at_633_nm": 0.44, "colour_CIELAB": {"L*": 79, "a*": -1, "b*": 11, "C*": 11}, "sunlight_absorbed_by_an_opaque_piece_percent": 37, "daylight_through_a_10_nm_film_percent": 33, "width_of_hyperbolic_range_eV": 0.0, "absorption_of_a_small_sphere_in_water_um2_per_um3": {"400 to 700 nm": 24, "700 to 1350 nm": 5.9}, "mean_interband_ε2_from_800_to_2500_nm": 26}, "ground_state": {"method": "r²SCAN", "program": "dft", "energy_above_hull_meV_per_atom": 16, "magnetic_order": "ferromagnetic", "kind_of_order_is_decided_in_this_method": false}, "notes_on_the_results": {"notes": ["The free electrons' plasma energy is 5.62 eV (5.8 across c and 5.2 along c). The plasmon is given for light polarised across c, where the crystal conducts best. That polarisation's ε₁ first rises through zero at 3.00 eV, but with an ε₂ of 7.8 that is too damped to count as a plasmon. The lowest zero that is sharp, or has little loss, is the plasmon at 14.03 eV.", "Up to 8 eV, the mean ε₂ of the transitions between bands has a local peak of 14 at 4.1 eV. For light polarised across c, the ε₂ of the transitions between bands is already over 1 at 0.3 eV, the lowest energy that is looked at, so no onset is given. A clear window, in which it stays under 1 just above the plasmon, is looked for only where the plasmon lies under 5 eV.", "At 633 nm, depending on the polarisation, it reflects 60% across c and 58% along c, a contrast of 2 points.", "Between 0.5 and 5 eV, a small sphere of it in water absorbs with its most prominent peak at 2.96 eV, where its cross-section for each volume is 33 μm² per μm³ and ε is −0.27 + 7.9i for the polarisation that absorbs most. By 5 eV that cross-section has risen further, to 71. The sphere's plasmon needs ε₁ near −3.5 and a small ε₂.", "From 2.93 eV to 2.99 eV, ε₁ is negative for one polarisation and positive for another, and that is the widest of several such stretches. But to count as hyperbolic it has to be larger in size than ε₂ in both, and no such range is 0.05 eV wide. Within that stretch it comes nearest at 2.96 eV, where ε is −0.27 + 7.9i across c and 0.27 + 8.3i along c.", "The remaining notes are on the crystal's structure and ground state.", "The magnetic order is undecided, since the lowest states are too close to rank with confidence."]}, "run_times": {"this_property": ["r²SCAN single point with independent-particle optics (10 atoms, 784 k-points, 153 bands, k·p interpolation between the k-points, spin-polarised): 6.5 min on 4 vCPUs (AMD EPYC)."]}}